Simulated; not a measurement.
{"formula": "Ca5Bi", "space_group": "Cmmm", "property": "optical response and colour of a metal", "method": {"name": "r²SCAN", "program": "dft", "known_error": "In our tests on 21 metals, its reflectance near 633 nm missed the measured one by 4 percentage points in the median, but by 19 to 28 in copper, TiN and AuAl₂, and in an earlier test by 38 in VN."}, "notes": ["The spectrum is that of independent particles, without local fields or spin–orbit coupling. The free electrons' damping isn't calculated, but taken as 0.1 eV. The transitions between bands are smeared by 0.1 eV, and their lifetimes, which would smooth peaks and dips, are left out.", "A reflectance is a flat surface's at normal incidence, and the colour is that of its mirror reflection in daylight. They and ε are means over polarisations. The film is free-standing and has that mean ε, and the sunlight is AM1.5G. The sphere is far smaller than the wavelength, and a value for a range is a mean over photon energy. The dip is the lowest clear local minimum from 390 to 750 nm, and its place is only rough.", "The lowest plasmon is taken as the first energy at which ε₁ rises through zero with an ε₂ under 2, or under 5 if that zero is sharp. The strongest peak of energy loss can lie far higher. Over 8 eV ε₁ often grazes zero, so the plasmon can be many eV wide, and another zero could have counted. Its energy hasn't been tested against measurement."], "structure": {"cell": {"a": 4.89, "b": 16.621, "c": 5.323}, "sites": [["Ca", "2a", 0, 0, 0], ["Ca", "4i", 0, 0.3317, 0], ["Ca", "4j", 0, 0.1518, 0.5], ["Bi", "2c", 0.5, 0, 0.5]], "relaxed_in": "r²SCAN", "starting_structure": "a calculated one from the Alexandria database"}, "values": {"unscreened_plasma_energy_of_free_electrons_eV": 2.71, "least_unscreened_plasma_energy_over_polarisations_eV": 2.35, "polarisation_of_plasmon_and_onset": "along a", "lowest_plasmon_eV": 10.19, "interband_onset_eV": null, "reflectance_percent": {"450 nm": 40, "550 nm": 47, "633 nm": 50, "650 nm": 50}, "permittivity_at_633_nm": {"ε1": -2.6, "ε2": 11}, "dip_in_reflectance": {"wavelength_nm": 440, "reflectance_percent": 39}, "interband_ε2": {"0.5 eV": 25, "0.75 eV": 20, "1 eV": 23, "1.25 eV": 22, "1.5 eV": 17, "2 eV": 10, "3 eV": 9.4, "5 eV": 3.3}, "plasmonic_quality_−ε1/ε2_at_633_nm": 0.25, "colour_CIELAB": {"L*": 75, "a*": 0, "b*": 7, "C*": 7}, "sunlight_absorbed_by_an_opaque_piece_percent": 49, "daylight_through_a_10_nm_film_percent": 42, "width_of_hyperbolic_range_eV": 0.0, "absorption_of_a_small_sphere_in_water_um2_per_um3": {"400 to 700 nm": 28, "700 to 1350 nm": 8.1}, "mean_interband_ε2_from_800_to_2500_nm": 21}, "ground_state": {"method": "r²SCAN", "program": "dft", "energy_above_hull_meV_per_atom": 114, "magnetic_order": "none"}, "notes_on_the_results": {"notes": ["The free electrons' plasma energy is 2.71 eV (3.1 along a, 2.6 along b and 2.3 along c). The plasmon is given for light polarised along a, where the crystal conducts best. That polarisation's ε₁ first rises through zero at 1.46 eV, but with an ε₂ of 9.6 that is too damped to count as a plasmon. The lowest zero that is sharp, or has little loss, is the plasmon at 10.19 eV.", "Up to 8 eV, the mean ε₂ of the transitions between bands has a local peak of 9.6 at 3.0 eV. For light polarised along a, the ε₂ of the transitions between bands is already over 1 at 0.3 eV, the lowest energy that is looked at, so no onset is given. A clear window, in which it stays under 1 just above the plasmon, is looked for only where the plasmon lies under 5 eV.", "At 633 nm, by axis, ε is 3.0 + 9.2i along a, −6.5 + 11i along b and −4.4 + 11i along c. Depending on the polarisation, it reflects 36% along a, 59% along b and 54% along c, a contrast of 23 points.", "The absorption of a small sphere of it in water has no strong, clear peak between 0.5 and 5 eV, but rises to 119 μm² per μm³ by 5 eV. The sphere's plasmon needs ε₁ near −3.5 and a small ε₂.", "From 1.46 eV to 3.02 eV, ε₁ is negative for one polarisation and positive for another, and that is the widest of several such stretches. But to count as hyperbolic it has to be larger in size than ε₂ in both, and no such range is 0.05 eV wide. Within that stretch it comes nearest at 2.00 eV, where ε is 3.4 + 9.6i along a, −6.4 + 11i along b and −3.9 + 11i along c."]}, "run_times": {"this_property": ["r²SCAN single point with independent-particle optics (6 atoms, 270 k-points, 135-point k-mesh for the optics, 118 bands, k·p interpolation between the k-points): 55 s on 4 vCPUs (AMD EPYC)."]}}